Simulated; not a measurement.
{"formula": "MnNi2", "space_group": "Pnma", "property": "magnetocrystalline anisotropy and orbital moments", "method": {"name": "r²SCAN with spin–orbit coupling, in the projected form, by second variation, summed by tetrahedra, without the spins' canting", "program": "dft", "known_error": "On 20 ferromagnetic metals in our tests, given their measured structures and orders, it had the measured easy direction for 16 and the anisotropy constant within a factor of two for 10, but another order can reverse its sign. r²SCAN has no unique form for spins that can tilt. On 60 random magnets with small cells, in the DFT code but with smearing, older PAW data and coarser k-meshes, the spin–orbit part in its multicollinear form, which we trust less, differed from the projected form's by a median of 21%, and had the other sign for 6."}, "notes": ["These values belong to the calculated collinear order, which may well not be the real one, and another order would have others.", "The anisotropy field is 2K/M, the magnetic hardness is √(K/μ₀M²), and the bound on the energy product is for a coercivity as large as that field.", "The anisotropy is for 0 K, and includes the dipolar energy. We haven't tested the orbital moments against measurements.", "An element's sites are numbered as they come in the structure.", "The remaining notes are on the crystal's structure and ground state.", "r²SCAN can give a metal moments that are too large, or that the real one lacks, and can choose the wrong order.", "r²SCAN's large moments on Mn made several metals' volumes over 5% too large in our tests."], "caution": "The crystal's structure or ground state is in some doubt; see the notes after the results.", "structure": {"cell": {"a": 4.991, "b": 3.721, "c": 7.486}, "sites": [["Mn", "4c", 0.1464, 0.25, 0.0953], ["Ni", "4c", 0.0982, 0.25, 0.7527], ["Ni", "4c", 0.1388, 0.25, 0.4245]], "relaxed_in": "r²SCAN", "starting_structure": "a calculated one from the Alexandria database"}, "values": {"anisotropy_constant_MJ_per_m3": 0.21, "anisotropy_energy_meV_per_magnetic_atom": 0.015, "easy_axis": "c", "hard_axis": "b", "direction_is_clear_of_the_k_point_error": true, "anisotropy_field_T": 0.31, "magnetic_hardness_parameter": 0.3, "bound_on_the_energy_product_kJ_per_m3": 339, "spin_magnetisation_T": 1.7, "orbital_moments_μB": {"spins along c": {"Mn": 0.013, "Ni1": 0.048, "Ni2": 0.041}, "spins along a": {"Mn": 0.014, "Ni1": 0.048, "Ni2": 0.036}}}, "ground_state": {"method": "r²SCAN", "program": "dft", "energy_above_hull_meV_per_atom": 56, "magnetic_order": "ferromagnetic", "kind_of_order_is_decided_in_this_method": false}, "notes_on_the_results": {"notes": ["Spin–orbit coupling is added to the collinear state by second variation. In r²SCAN the spin moments within atomic spheres are Mn 3.57, Ni1 0.84, Ni2 0.75 μB. The magnetic atoms are taken to be those of Mn, Ni1 and Ni2.", "The easiest direction is c. Spins along a cost 0.0149 meV per magnetic atom more, and along b, the hardest, 0.0489. The barrier between the first two is K = 0.207 MJ/m³, to within about 0.022 from the k-points and how they are summed.", "In meV per magnetic atom, the energy along a less that along c is made of +0.0167 from spin–orbit coupling in second variation with smearing, −0.0015 from removing the smearing and −0.0002 from the dipolar fields between the atoms (without a sample's shape). Half the change in each element's spin–orbit energy is Mn −0.0014, Ni +0.0171. That splits what two elements cause together equally between them, and would add up to the first part if second order were exact.", "Orbital moments are means over a site's atoms, projected on orthogonalised (Löwdin) atomic orbitals, in second variation, and positive where parallel to the atom's spin.", "The dipolar part is summed over the spin density of the run without spin–orbit coupling. It leaves out each atom's field on itself, taking an atom to be all the points that lie nearest to it. With touching spheres as the atoms, it would be −0.0003 meV per magnetic atom, in place of −0.0002.", "In its projected form, r²SCAN sees the spin density only along the direction that is being tested, so a tilt of the spins away from that direction has no exchange field. Symmetry lets the spins cant when they lie along some of these directions. The projected form leaves out the energy of that canting, which can exceed the whole anisotropy, and reverse its sign.", "The finest k-mesh has 2,880 points. The directions' energies are summed on it by tetrahedra, which have no smearing but converge more slowly with the k-mesh. The density, the spin and orbital moments and the elements' shares have a Gaussian smearing of 0.1 eV. The PAW data and the cutoff, of 528 eV, are the defaults of the DFT code.", "The remaining notes are on the crystal's structure and ground state.", "The magnetic order is undecided, since the lowest states are too close to rank with confidence."]}, "run_times": {"this_property": ["r²SCAN single point (12 atoms, 360 k-points, spin-polarised): 51 s on 8 vCPUs (Intel Xeon).", "NumPy and SciPy, dipolar sum over the spin density: 8 s on 8 vCPUs (Intel Xeon).", "r²SCAN single point with force-theorem magnetic anisotropy, continued from the converged state (12 atoms, 360 k-points, 2,880-point k-mesh for the non-self-consistent bands, spin-polarised): 11 min on 8 vCPUs (Intel Xeon).", "Together these used 96 vCPU-minutes."]}}